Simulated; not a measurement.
{"formula": "BaMoO4", "space_group": "I4_1/a", "property": "relaxed structure and ground state", "method": {"name": "LAK", "program": "VASP 6.6.1", "in_general": "The crystal is relaxed with density functional theory in VASP, a plane-wave PAW code, using LAK, a meta-GGA functional, with spin. DFT starts from a learned potential's guess (PET-MAD or PET-OMat) where that lies near the starting structure, and from the starting structure too where the guess goes far. A few collinear magnetic orders are tried wherever a moment survives, and the relaxation keeps the starting symmetry unless such an order lowers it. All this is at 0 K, for perfectly ordered crystals, without zero-point energy, spin–orbit coupling, a Hubbard U or long-range dispersion forces. VASP gives the energies, forces and stresses, and our own optimiser moves the atoms and the cell, with the stress corrected for the finite cutoff."}, "values": {"volume_Å3_per_atom": 17.04, "density_g_per_cm3": 4.83, "formation_energy_eV_per_atom": -2.852, "band_gap_eV": 4.53, "least_direct_gap_eV": 4.53, "magnetic_order": "none"}, "structure": {"origin_choice": 2, "cell": {"a": 5.646, "c": 12.831}, "sites": [["Ba", "4a", 0, 0.25, 0.125], ["Mo", "4b", 0, 0.25, 0.625], ["O", "16f", 0.1207, 0.0184, 0.7023]], "relaxed_in": "LAK", "starting_structure": "a measured one from the Crystallography Open Database", "before_relaxation": {"space_group": "I4_1/a", "origin_choice": 2, "cell": {"a": 5.585, "c": 12.829}, "sites": [["Ba", "4a", 0, 0.25, 0.125], ["Mo", "4b", 0, 0.25, 0.625], ["O", "16f", 0.1146, 0.0217, 0.7]]}}, "measured": ["Measured at 298 K: a = 5.585 Å and c = 12.829 Å (Nogueira et al., Journal of Applied Crystallography, 2013; COD 2300459). The relaxed volume is 2.2% larger. In the measured cell, the relaxed fractional coordinates put every atom within 0.05 Å of its measured place."], "notes_on_the_results": {"notes": ["Relaxed BaMoO₄: space group I4_1/a, 12 atoms in the primitive cell, 17.04 Å³ per atom, 4.83 g/cm³", "Neighbours: Ba has 8 O (4 at 2.77 and 4 at 2.80 Å) [BaO₈ triangular dodecahedron]. Mo has 4 O at 1.78 Å [MoO₄ tetrahedron]. O has 1 Mo at 1.78 Å and 2 Ba at 2.77 and 2.80 Å. The shortest Ba–Mo distance is 3.99 Å.", "Formation energy: −2.852 eV per atom, from bcc Ba (space group Im-3m), bcc Mo (space group Im-3m) and O₂ molecules.", "Magnetism: no moments survive from a start with parallel spins.", "Band gap (LAK): 4.53 eV, direct, at Γ."]}, "run_times": {"this_calculation": ["VASP, LAK single point, 2 runs (12 atoms): 2.3 min (32 k-points, spin-polarised, light settings) and 3.4 min (128 k-points) on 4 vCPUs (AMD EPYC).", "The learned potential PET-OMat, finite-difference Hessian to precondition DFT's relaxation (12 atoms): 8 s on 4 vCPUs (AMD EPYC).", "VASP, LAK relaxation (12 atoms, 32 k-points, 4 steps): 5.2 min on 4 vCPUs (AMD EPYC).", "VASP, LAK single point with band energies (12 atoms, 4×4×4 k-mesh, bands at 47 k-points): 7.4 min on 4 vCPUs (AMD EPYC).", "Together these used 74 vCPU-minutes."]}}